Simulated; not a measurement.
{"formula": "BaAuAl6", "space_group": "P4/mmm", "property": "Bader charges", "method": {"name": "r²SCAN, with Bader's analysis of the density", "program": "our DFT code", "known_error": "In our tests on over 100 crystals, our DFT code's and VASP's mean charges of an element differed by 0.01 e in the median, and by about 0.3 e at most, in perchlorates, where our DFT code's match a calculation with all the electrons."}, "notes": ["Sites are numbered by element in the order of the structure's list, and are given only where an element's atoms differ by 0.05 e or more.", "A Bader charge is not an oxidation state: in a salt it's usually smaller, and in an alloy it also counts how the atoms share the space.", "Our own script averages the atoms' charges, and gives any maximum of the density on a bond between two like atoms of a non-metal or metalloid to those atoms.", "Electrons between the atoms, as in an electride, count as an atom's unless the density has a maximum there.", "The values leave out spin–orbit coupling."], "structure": {"cell": {"a": 4.458, "c": 8.521}, "sites": [["Ba", "1a", 0, 0, 0], ["Au", "1b", 0, 0, 0.5], ["Al", "2h", 0.5, 0.5, 0.1559], ["Al", "4i", 0, 0.5, 0.3327]], "relaxed_in": "r²SCAN", "starting_structure": "a calculated one from the Open Quantum Materials Database"}, "values": {"mean_charges_e": {"Ba": 1.1, "Au": -3.49, "Al": 0.4}, "charges_of_unlike_sites_e": {"Al1": -0.49, "Al2": 0.85}, "mean_basin_volumes_Å3": {"Ba": 25.9, "Au": 38.0, "Al": 17.6}}, "ground_state": {"method": "r²SCAN", "program": "our DFT code", "energy_above_hull_meV_per_atom": 8, "magnetic_order": "none"}, "run_times": {"this_property": ["Our DFT code, r²SCAN single point with Bader charges (8 atoms, 512 k-points): 14 s on 4 vCPUs (AMD EPYC)."]}}